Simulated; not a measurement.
{"formula": "Tl2Sr3O6", "space_group": "Pbam", "property": "refractive index and optical absorption", "method": {"name": "r²SCAN by independent particles, moved to HSE06's gap, without excitons, local fields, phonons or spin–orbit coupling", "program": "dft", "known_error": "In our tests on 54 crystals with direct gaps over 1.2 eV, it missed the refractive index measured below the gap by 3% on average, while Abbe numbers were about a quarter too high, and absorption near the edge was often only half the measured."}, "notes": ["If p, d or f levels of Tl form a band edge, spin–orbit coupling mixes them, which can brighten a weak or forbidden transition, though not one that parity forbids.", "The onsets share the error of HSE06's gap. In our tests on 150 semiconductors to which it gave 1 to 4 eV, HSE06 missed the measured gap by 0.3 eV on average, and was up to about 1 eV too narrow in ionic ones.", "The remaining notes are on the crystal's structure and ground state.", "The gap in r²SCAN is typically 20 to 30% too narrow, by our tests."], "caution": "Some of these results are doubtful; see the notes after them.", "values": {"refractive_index_at_long_wavelengths": 2.17, "electronic_permittivity": 4.69, "refractive_index_at_589_nm": 2.35, "refractive_index_at_589_nm_by_polarisation": {"along a": 2.32, "along b": 2.41, "along c": 2.3}, "birefringence_at_long_wavelengths": 0.057, "birefringence_at_589_nm": 0.109, "abbe_number": null, "onset_of_direct_absorption_at_1_per_μm_eV": 2.38, "onset_above_band_gap_eV": 0.55, "onset_of_direct_absorption_at_10_per_μm_eV": 2.99, "direct_absorption_at_589_nm_per_μm": 0.13, "efficiency_of_an_ideal_solar_cell_0.5_μm_thick_by_direct_absorption_percent": 12.9}, "structure": {"cell": {"a": 11.902, "b": 16.974, "c": 3.487}, "sites": [["Tl", "4g", 0.0915, 0.1458, 0], ["Tl", "4g", 0.1321, 0.5417, 0], ["Sr", "4h", 0.0948, 0.3524, 0.5], ["Sr", "4h", 0.1335, 0.9574, 0.5], ["Sr", "4h", 0.1754, 0.7259, 0.5], ["O", "2a", 0, 0, 0], ["O", "2d", 0, 0.5, 0.5], ["O", "4g", 0.0628, 0.6533, 0], ["O", "4g", 0.1846, 0.2601, 0], ["O", "4g", 0.2122, 0.4337, 0], ["O", "4h", 0.0254, 0.8295, 0.5], ["O", "4h", 0.2123, 0.0957, 0.5]], "relaxed_in": "r²SCAN", "starting_structure": "a calculated one from the Materials Project"}, "ground_state": {"method": "r²SCAN", "program": "dft", "energy_above_hull_meV_per_atom": 5, "magnetic_order": "none"}, "notes_on_the_results": {"notes": ["Every transition is moved up by 0.71 eV, which makes the least direct gap 1.83 eV, as in HSE06. That is also its band gap.", "The transition across r²SCAN's least direct gap, at Γ, is weak: its Kane energy 2|p|²/m is 0.06 eV, as a mean over polarisations (0.00 along a, 0.18 along b and 0.00 along c). The first transition at that point whose mean Kane energy is 1 eV or more lies 0.56 eV higher.", "Direct absorption that is under 1 per μm, but can still matter in a thick piece, begins at the least direct gap of 1.83 eV.", "The polarisations' onsets lie close together: their spread, from where one reaches 1 per μm to where all do, is 0.07 eV.", "Up to 9 eV, the mean ε₂, smoothed by 0.1 eV, has peaks of 3.8 at 4.4 eV, 3.6 at 6.2 eV, 3.5 at 6.8 eV and 3.5 at 8.3 eV.", "Light of 589 nm lies above the direct gap, so the index there is the real part of a complex one, which we haven't tested and which can change fast with the wavelength. The mean index rises by 0.2214 from 656 to 486 nm, for an Abbe number of 6.1, which doesn't count, since the crystal absorbs at or near those wavelengths.", "Sunlight (AM1.5G) offers 18.9 mA/cm² above the band gap of 1.83 eV, of which a film 500 nm thick on a mirror, with no reflection at its front, absorbs 9.3. With only the radiative loss of a perfect absorber with that gap, a film's efficiency would be 12.9%."]}, "run_times": {"this_property": ["HSE06 single point with band energies (44 atoms, 10 k-points, bands at 9 k-points): 39 s on 32 vCPUs (AMD EPYC).", "r²SCAN single point with independent-particle optics (44 atoms, 28 k-points, 14-point k-mesh for the optics, 388 bands, k·p interpolation between the k-points): 91 s on 16 vCPUs (AMD EPYC).", "r²SCAN single point with independent-particle optics (44 atoms, 28 k-points, 1 k-point for the optics, 118 empty bands): 42 s on 16 vCPUs (AMD EPYC).", "Together these used 56 vCPU-minutes."]}}